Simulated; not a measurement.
{"formula": "K2LiTa6O12(PO4)3", "space_group": "P1", "property": "orbital make-up of the electronic states", "method": {"name": "r²SCAN, with Löwdin's projections of the states", "program": "our DFT code", "known_error": "In our tests on 61 crystals, our DFT code and VASP agreed within 0.05 eV on a centre and 1 point on a share nine times in ten, but another choice of orbitals often changes a share by 10 to 60% of itself, and typically moves a centre by 0.1 eV, or by 0.3 for an early metal's d and 0.7 for a metal's p."}, "notes": ["Our DFT code projects the states on free atoms' orbitals, made orthogonal by Löwdin's method, and our own script averages over energy, so counts and shares are approximate.", "A shell's centre is the mean energy of the middle 80% of its filled states, over all its element's atoms, and its marks are the means around their 10% and 90% points. Its count includes its share of the bonds, so a formally empty shell has one too.", "What a shell has below the lowest energy that is counted, as in the 2s bands of N, O and F, is left out, so its count can be short.", "Energies are from the valence-band top, and states are counted down to −12 eV, or −17 for K 3p. A shell may have gaps between its marks, so its centre is a mean and needn't be a level. Weight in a distant band can pull a mark far out, and the centre too.", "The shares of the highest filled and the lowest empty state are means over any states that are degenerate with them. Those within 0.3 eV can differ, since a flatter band nearby can outweigh that state.", "The rest of the states lies in shells that aren't named, such as most elements' outer s, or in no orbital, as between the atoms. Most metals' empty p shells aren't projected on, so their neighbours' counts and shares take in part of that weight.", "These states are calculated without spin–orbit coupling, which would split Ta 5d.", "The remaining notes are on the crystal's structure and ground state.", "In a wide-gap oxide of Ti, V, Nb, Ta, Mo or W, the gap in r²SCAN is typically 0 to 15% below the measured edge of absorption, by our tests."], "caution": "The crystal's structure or ground state is in some doubt; see the notes after the results.", "structure": {"cell": {"a": 8.404, "b": 8.4, "c": 8.402, "alpha": 103.83, "beta": 104.23, "gamma": 104.13}, "sites": [["K", "1a", 0.0482, 0.017, 0.0341], ["K", "1a", 0.466, 0.5378, 0.5286], ["Li", "1a", 0.293, 0.9923, 0.6729], ["Ta", "1a", 0.0551, 0.559, 0.1206], ["Ta", "1a", 0.3592, 0.3739, 0.9314], ["Ta", "1a", 0.5488, 0.0535, 0.059], ["Ta", "1a", 0.6737, 0.2437, 0.7378], ["Ta", "1a", 0.743, 0.7551, 0.2487], ["Ta", "1a", 0.8659, 0.4359, 0.4399], ["P", "1a", 0.2037, 0.6787, 0.8108], ["P", "1a", 0.4285, 0.8979, 0.3622], ["P", "1a", 0.9799, 0.1261, 0.589], ["O", "1a", 0.0153, 0.464, 0.2919], ["O", "1a", 0.0582, 0.6321, 0.6396], ["O", "1a", 0.1273, 0.6961, 0.9592], ["O", "1a", 0.1539, 0.1515, 0.7229], ["O", "1a", 0.1941, 0.4201, 0.0473], ["O", "1a", 0.2603, 0.7492, 0.3195], ["O", "1a", 0.2943, 0.5405, 0.798], ["O", "1a", 0.3336, 0.8558, 0.8389], ["O", "1a", 0.3881, 0.1914, 0.0169], ["O", "1a", 0.411, 0.9832, 0.2193], ["O", "1a", 0.4572, 0.0306, 0.5371], ["O", "1a", 0.4896, 0.3279, 0.767], ["O", "1a", 0.5516, 0.5531, 0.0906], ["O", "1a", 0.5774, 0.822, 0.3803], ["O", "1a", 0.6312, 0.0887, 0.8779], ["O", "1a", 0.6705, 0.8947, 0.1096], ["O", "1a", 0.7084, 0.2447, 0.2398], ["O", "1a", 0.7211, 0.3647, 0.5764], ["O", "1a", 0.7669, 0.6052, 0.3978], ["O", "1a", 0.839, 0.1129, 0.6761], ["O", "1a", 0.8529, 0.4066, 0.9312], ["O", "1a", 0.9163, 0.7185, 0.1547], ["O", "1a", 0.9347, 0.9569, 0.442], ["O", "1a", 0.9991, 0.2764, 0.5153]], "relaxed_in": "r²SCAN", "starting_structure": "a calculated one from the Materials Project"}, "values": {"filled_shells": {"K 3p": {"electrons_per_atom": 6.0, "centre_eV": -11.87, "lower_mark_eV": -12.0, "upper_mark_eV": -11.8}, "Ta 5d": {"electrons_per_atom": 2.3, "centre_eV": -3.7, "lower_mark_eV": -6.0, "upper_mark_eV": -1.7}, "P 3p": {"electrons_per_atom": 1.0, "centre_eV": -5.32, "lower_mark_eV": -6.2, "upper_mark_eV": -2.5}, "O 2p": {"electrons_per_atom": 5.0, "centre_eV": -2.56, "lower_mark_eV": -5.7, "upper_mark_eV": -0.6}}, "shares_within_0.3_eV_of_the_valence_band_top_percent": {"O 2p": 98, "the rest": 1}, "shares_within_0.3_eV_of_the_conduction_band_bottom_percent": {"Ta 5d": 89, "O 2p": 7, "P 3p": 1, "the rest": 3}, "shares_of_the_highest_filled_state_percent": {"O 2p": 99, "the rest": 1}, "shares_of_the_lowest_empty_state_percent": {"Ta 5d": 90, "O 2p": 5, "P 3p": 2, "the rest": 3}}, "ground_state": {"method": "r²SCAN", "program": "our DFT code", "energy_above_hull_meV_per_atom": 0, "magnetic_order": "none"}, "notes_on_the_results": {"notes": ["The highest energy at which K 3p holds most of the states is −11.75 eV, and the next band begins 3.35 eV above that.", "The remaining notes are on the crystal's structure and ground state.", "The crystal's relaxation moved far from the starting structure."]}, "run_times": {"this_property": ["Our DFT code, r²SCAN single point with density of states (36 atoms, 4×4×4 k-mesh, 392-point k-mesh for the density of states): 7.9 min on 16 vCPUs (Intel Xeon)."]}}